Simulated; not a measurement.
{"formula": "CdZnS2", "space_group": "I-42d", "property": "relaxed structure and formation energy", "method": {"name": "r²SCAN", "program": "dft", "known_error": "On compounds other than oxides and halides in our tests, it missed measured formation enthalpies by 0.06 eV per atom and volumes by 1.6% on average. Its competing phases and elements may have used one too. Put on one zero, their energies agreed within 0.13 meV per atom in nine of ten, but about one magnetic run in fifty ended in another state."}, "notes": ["A learned potential took the relaxation's first steps, and DFT finished it. No distortion of lower symmetry was looked for, except any that an order of spins or orbitals brings, so the crystal may be unstable against one.", "The hull is built from a list of measured and predicted phases of these elements, in the same method. Most of those were relaxed by a learned potential and then loosely by DFT, which in a few left the potential's cell as it was.", "The formation energy is relative to hcp Cd, hcp Zn and orthorhombic S₈.", "The gap in r²SCAN is typically 20 to 30% too narrow, by our tests."], "values": {"formation_energy_eV_per_atom": -0.888, "energy_above_hull_meV_per_atom": 8, "cohesive_energy_eV_per_atom": 3.0, "band_gap_eV": 1.98, "gap_is_direct": true, "least_direct_gap_eV": 1.98, "density_g_per_cm3": 4.51, "volume_Å3_per_atom": 22.27, "magnetic_order": "none", "dimensions_of_bonding": 3, "is_polar": false, "nearest_neighbours_Å": {"Zn–S": 2.34, "Cd–S": 2.54}, "neighbours": {"Cd": "4 S at 2.54 Å [CdS₄ tetrahedron, angles 107 to 114°]", "Zn": "4 S at 2.34 Å [ZnS₄ tetrahedron]", "S": "2 Zn at 2.34 Å and 2 Cd at 2.54 Å"}, "shortest_distances_of_other_pairs_Å": {"Cd–Cd": 3.97, "Cd–Zn": 3.97, "Zn–Zn": 3.97}, "lowest_mixture_of_other_formulas": [{"formula": "CdS", "space_group": "P6_3mc", "share_of_atoms": 0.5, "formation_energy_eV_per_atom": -0.81, "structure_is_from": "the Materials Project"}, {"formula": "ZnS", "space_group": "F-43m", "share_of_atoms": 0.5, "formation_energy_eV_per_atom": -0.982, "structure_is_from": "the Materials Project"}], "energy_above_that_mixture_meV_per_atom": 8}, "structure": {"cell": {"a": 5.661, "c": 11.116}, "sites": [["Cd", "4a", 0, 0, 0], ["Zn", "4b", 0, 0, 0.5], ["S", "8d", 0.2803, 0.25, 0.125]], "relaxed_in": "r²SCAN", "before_relaxation": {"source": "a calculated one from the Alexandria database", "space_group": "I-42d", "cell": {"a": 5.706, "c": 11.249}, "sites": [["Cd", "4a", 0, 0, 0], ["Zn", "4b", 0, 0, 0.5], ["S", "8d", 0.2799, 0.25, 0.125]]}}, "notes_on_the_results": {"notes": ["Through its 4 S, Cd shares corners with 4 Cd (Cd–S–Cd 103°) and 8 Zn. Through its 4 S, Zn shares corners with 8 Cd and 4 Zn (Zn–S–Zn 116°).", "Another structure of this formula, one from the Materials Project in space group P-4m2, lies 12 meV per atom above the crystal.", "The relaxed crystal is itself among the listed phases, one built by analogy.", "No moments survive from a start with parallel spins.", "The band gap is direct, at Γ."]}, "run_times": {"relaxation_and_ground_state": ["The learned potential PET-MAD, first guess at the structure, which DFT may not use (8 atoms): 9 s on 4 vCPUs (Intel Xeon).", "r²SCAN single point, 2 runs (8 atoms): 8 s (75 k-points, spin-polarised) and 13 s (245 k-points) on 4 vCPUs (AMD EPYC).", "r²SCAN relaxation (8 atoms, 75 k-points, 4 steps): 11 s on 4 vCPUs (AMD EPYC).", "r²SCAN single point with band energies, 2 runs (8 atoms, 75 k-points): 6 s (bands at 3 k-points) and 9 s (bands at 38 k-points) on 4 vCPUs (AMD EPYC).", "Together these used 3.7 vCPU-minutes."]}}